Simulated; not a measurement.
{"step": "Rh(CH2CHCH2)* → Rh(CH2CHCH)* + H*", "face": "Rh(211)", "about": "Part of a network of reactions for the thermal atomic layer deposition of Rh on itself. The slab was cut from the crystal at rev-vdW-DF2's lattice (a = 3.811 Å), and is 8.4 Å thick, with its lowest 50% of atoms held. It has (111) terraces three atoms wide, between (100) steps. In rev-vdW-DF2's tests of this slab with Cl, CO and an adatom, a finer k-mesh than the energies' moved an energy of adsorption by up to 0.02 eV (1.3%), a wider cell (where the site was the same) by 0.006 eV (0.4%), and more held layers by 0.03 eV (1.7%), where the percentages are of those energies' mean size. The clean slab has no moment in rev-vdW-DF2, but r²SCAN+rVV10 has a magnetic state that is 2 meV an atom lower, which isn't used.", "method": "Plane-wave PAW DFT in our DFT code. rev-vdW-DF2 made the structures and vibrations, from starts that learned potentials proposed, and r²SCAN+rVV10, optB88-vdW and RPBE are single points on those structures. optB88-vdW is close kin to rev-vdW-DF2, so their agreement shows little, and RPBE has no dispersion, so it binds large fragments too weakly. A star marks what is adsorbed. Each fragment is alone in its cell on a clean face, where a film that grows is crowded and rough. Energies are electronic, with no zero-point energy unless they say so. The slab is Rh72, with its lowest 36 atoms held, in a cell of 1.07 nm² by 25 Å, with a dipole correction. Its k-mesh is 2×2 shifted for structures and 3×3 for energies, which are extrapolated from a Gaussian smearing of 0.2 eV. Each energy had a search for lower electronic states. rev-vdW-DF2's also tested for a magnet, and the other methods have spin only where it found one. Wavenumbers are with the slab held still, so by the reduced mass the stretch of a bond to one of its atoms is too low, by up to about half where that atom is much the lighter. Reactants and products are each at their lowest found, and apart, from runs that aren't among those timed here. Atoms count as bonded within 1.22 times the sum of their covalent radii plus 0.1 Å, and hollows of different stacking aren't told apart.", "search": "The learned potential PET-MAD began 18 scans and 40 guesses with the bonds half made, and refined the lowest, which it also tried at 24 other places. Another learned potential climbed from 32 copies of the lowest tops. A saddle from a separate search was tried too. DFT tried 4 of the lowest paths, and a lower one may exist. Moves between sites and conformers are taken to be faster than the step. One calculator jumped between all these structures, which is the likely cause of any warning on its trajectory's energy.", "known_errors": ["Against 15 barriers of small molecules on Ru, Rh, Ir and NiAl, derived from measurements (three are those of functionals that match molecular beams, one of them RPBE), the mean absolute error was 0.41 eV (46% of the mean size) in rev-vdW-DF2, 0.50 (55%) in r²SCAN+rVV10, 0.35 (39%) in optB88-vdW and 0.16 (18%) in RPBE. On average rev-vdW-DF2 put the 7 from the gas 0.56 eV (77%) too low, the 5 splittings on the surface 0.29 eV (31%) too low and the 3 recombinations 0.28 eV (22%) too high. In rev-vdW-DF2, 29 differences between them of over 0.2 eV (0.87 on average) were 58% off, and 86% had the right sign. So rev-vdW-DF2 missed our pass mark (0.2 eV and 25%, with differences under 50% off and 85% right in sign). RPBE met it. Trends between faces are barely tested. No measured case had a halogen, a precursor or a large ligand, or was on Mo or a silicide.", "In all 26 whole reactions that were checked against tabulated enthalpies (of metal halides, carbonyls and RuO₄), all four methods put the way from the gaseous precursor to the film too far uphill, by a mean 1.6 to 1.9 eV a molecule (47% to 57% of the mean size). Their spread doesn't show this error, and how it's shared among the steps is unknown.", "A random 162 steps were searched again on PET-MAD alone, about three times as hard and from another seed. In rev-vdW-DF2 its top was over 0.1 eV lower (about 14% of a typical barrier) in 24, and that much higher in 11. Only 10 of the lower ones were converged saddles that lead to the products, and those were at most 0.5 eV lower.", "As a test of the program alone, VASP made r²SCAN+rVV10 single points on the same structures for 1099 steps of smaller fragments without spin. Its barriers differed from our DFT code's by a mean 0.004 eV (0.6% of their mean size), and by at most 0.03."], "outcome": "The top is a saddle that was converged on DFT's forces, with a negative curvature along its mode. DFT relaxations from its two sides gave the structures before and after it. Those could stop at 0.05 eV/Å, so either may be a shelf and no true minimum.", "top_above_the_reactants_eV": {"rev-vdW-DF2": 0.43, "r²SCAN+rVV10": 0.47, "optB88-vdW": 0.46, "RPBE": 0.44, "range": "0.04 eV, 9% of their mean size (0.04 eV without RPBE)"}, "reaction_energy_eV": {"rev-vdW-DF2": -0.03, "r²SCAN+rVV10": -0.09, "optB88-vdW": 0.0, "RPBE": 0.04, "range": "0.13 eV, of values near zero (0.09 eV without RPBE)", "signs": "differ, but only by RPBE's"}, "rates": {"about": "By transition-state theory, at kT/h over the highest in free energy of the top and the two sides, with no tunnelling, diffusion or count of equivalent paths. Where two fragments meet, a constant is per site, and is to be multiplied by both coverages. The adsorbate's atoms vibrate harmonically on a rigid slab, with imaginary modes and those under 50 cm⁻¹ raised to that, which understates the entropy of what is loosely bound.", "°C": [200, 300, 400], "forward": {"rev-vdW-DF2_zero_point_change_to_the_top_eV": -0.13, "rev-vdW-DF2_prefactor_over_the_top_at_300_°C_per_s": "3.4e+12", "log10_rate_constant_per_s": {"rev-vdW-DF2": [9.3, 9.9, 10.3], "r²SCAN+rVV10": [8.9, 9.6, 10.1], "optB88-vdW": [9.0, 9.7, 10.2], "RPBE": [9.2, 9.8, 10.3], "range": [0.4, 0.3, 0.2], "range_without_RPBE": [0.4, 0.3, 0.2]}}, "backward": {"rev-vdW-DF2_zero_point_change_to_the_top_eV": -0.01, "rev-vdW-DF2_prefactor_over_the_top_at_300_°C_per_s": "6.7e+12", "log10_rate_constant_per_s": {"rev-vdW-DF2": [7.9, 8.8, 9.4], "r²SCAN+rVV10": [7.0, 8.1, 8.8], "optB88-vdW": [8.0, 8.9, 9.5], "RPBE": [8.6, 9.4, 9.9], "range": [1.6, 1.3, 1.1], "range_without_RPBE": [1.0, 0.8, 0.7]}}}, "in_rev-vdW-DF2": {"apart": {"Rh(CH2CHCH2)*": "Rh to 5 Rh; C to 1 Rh (×2); C to 2 Rh", "Rh(CH2CHCH)*": "Rh to 5 Rh; C to 1 Rh (×3)", "H*": "H to 2 Rh"}, "along_the_path": {"before": {"eV_against_the_top_on_the_structures_mesh": -0.41, "parting_C7–H8_Å": 1.14, "bonded": "Rh to 5 Rh; C to 2 Rh; H to 1 Rh"}, "top": {"eV_against_the_top_on_the_structures_mesh": 0.0, "parting_C7–H8_Å": 1.65, "bonded": "Rh to 5 Rh; C to 2 Rh; H to 1 Rh"}, "after": {"eV_against_the_top_on_the_structures_mesh": -0.54, "parting_C7–H8_Å": 2.83, "bonded": "Rh to 5 Rh; C to 2 Rh; H to 2 Rh"}}, "at_the_top": {"bonds_to_the_slab_Å": {"Rh1–Rh(s)": [2.58, 2.63, 2.64, 2.66, 2.72], "C7–Rh(s)": [2.05, 2.1], "H8–Rh(s)": [1.62]}, "own_bonds_Å": {"Rh1–C2": 2.14, "C2–H3": 1.09, "C2–H4": 1.09, "Rh1–C5": 2.25, "C2–C5": 1.41, "C5–H6": 1.1, "C5–C7": 1.47, "C7–H9": 1.1}, "bader_charge_e": -0.09, "bader_charges_e": {"Rh1": 0.12, "C2": -0.12, "H3": 0.05, "H4": 0.04, "C5": -0.06, "H6": 0.06, "C7": -0.21, "H8": -0.02, "H9": 0.06}, "work_function_eV": {"clean": 5.15, "with_it": 4.69}, "d_band_centre_of_the_bonded_atoms_when_clean_eV": -1.73, "largest_move_of_a_slab_atom_Å": 0.17, "wavenumbers_cm-1": "786i 73 109 129 155 189 254 341 373 396 493 578 671 835 876 892 916 1073 1137 1196 1348 1443 1858 2947 2992 3004 3089", "structure_Å": "Rh1 0.00 0.00 0.81; C2 0.66 -0.58 2.77; H3 1.19 0.28 3.20; H4 -0.20 -0.95 3.33; C5 1.35 -1.45 1.89; H6 2.34 -1.15 1.53; C7 0.92 -2.82 1.59; H8 2.30 -3.73 1.62; H9 0.37 -3.32 2.40; Rh(s) 1.06 -0.70 -1.44; Rh(s) -1.06 1.02 -1.36; Rh(s) 1.37 1.84 -0.65; Rh(s) -2.44 -0.73 0.03; Rh(s) -0.40 -2.49 0.05; Rh(s) 1.76 -4.08 0.13"}}, "run_times": ["a search for a fragment's poses with the learned potential PET-MAD (81 atoms): 328 s on 16 vCPUs (AMD EPYC).", "a search for a step's saddles with the learned potential PET-MAD (81 atoms): 781 s on 16 vCPUs (AMD EPYC).", "rev-vdW-DF2 search for a saddle and its ends in our DFT code, with the learned potential PET-MAD choosing the steps, 2 runs (81 atoms): 729 to 1,371 s each on 16 vCPUs (AMD EPYC, Intel Xeon).", "rev-vdW-DF2 relaxation of a slab in our DFT code (72 atoms): 34 s on 16 vCPUs (AMD EPYC).", "rev-vdW-DF2 single point on a slab in our DFT code, with a search for lower electronic states, 3 runs (72 to 81 atoms): 25 to 363 s each on 16 vCPUs (AMD EPYC).", "r²SCAN+rVV10 single point on a slab in our DFT code, with a search for lower electronic states, 2 runs (72 to 81 atoms): 122 to 142 s each on 16 vCPUs (AMD EPYC).", "optB88-vdW single point on a slab in our DFT code, with a search for lower electronic states, 2 runs (72 to 81 atoms): 38 to 47 s each on 16 vCPUs (AMD EPYC).", "RPBE single point on a slab in our DFT code, with a search for lower electronic states, 2 runs (72 to 81 atoms): 29 to 40 s each on 16 vCPUs (AMD EPYC).", "searches for saddles and their ends with a learned potential, and not DFT (81 atoms): 21 s on one shared H100.", "rev-vdW-DF2 force constants of an adsorbate by finite differences in our DFT code, 2 runs (81 atoms): 310 to 478 s each on 16 vCPUs (AMD EPYC)."]}